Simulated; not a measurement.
{"property": "core-level binding energies and their shifts (XPS)", "surface": "bare Rh(111)", "species": "AlMe3 (trimethylaluminium), adsorbed whole. Its Al is bonded to 3 Rh of the surface; 2 of its C are each bonded to 1 Rh of the surface.", "structure_from": "r²SCAN+rVV10 in our DFT code relaxed it, after a search with a learned potential. It's the lowest structure found in which the adsorbate stays whole, and its reactions, which may lead lower, weren't searched for. In that functional it lies at -2.62 eV from the clean slab and the free adsorbate.", "series": ["Core levels after adsorption of the methylaluminium chlorides on bare Rh(111), changing the number of Cl", "Core levels after adsorption of compounds of Al on bare Rh(111), changing the ligands", "Core levels after adsorption of the compounds MMe3 on bare Rh(111), changing the central atom M", "Core levels after adsorption of AlMe3 on the close-packed faces of bare metals, changing the metal"], "slab": "The slab was cut from the bulk crystal, with 4 atomic layers. The lowest 2 are held at the bulk's places. Here its cell has 64 Rh, Al, 3 C and 9 H in all, on 0.99 nm², which makes 1.01 of the added species per nm².", "definition": "A binding energy is the energy that takes one electron out of that atom's core shell, with the other electrons relaxed and the nuclei held, as in the main line of an X-ray photoelectron spectrum (XPS). It counts from the Fermi level. For a shift from a gas, the clean face's work function is added. A shift is this line less the other, so that a positive one is a higher binding energy. Its initial-state part is the change in the depth of the shell's Kohn–Sham level without a hole, and its final-state part is the rest, which is negative where the hole is better screened. Satellites, multiplets and vibrations are left out.", "method": "Plane-wave PAW DFT in VASP 6.6.1, in r²SCAN, RPBE and PBEsol, all on that one structure, with a cutoff of 450 eV, real-space projectors, Gaussian smearing of 0.15 eV, a Γ-centred 3×3 mesh, and the Coulomb kernel cut off across the vacuum. The PAW files are Rh, Al_GW, C and H. Each energy is the difference of two self-consistent total energies, with and without the hole (ΔSCF). The hole is spherical and has no spin, and the rest of the core is frozen. The runs have no spin. The electron goes to the Fermi level. Our own classical correction, for a charge and its mirror image with the calculated dipole, takes out the repulsion of the hole's periodic images. Charges are Bader's, from critic2, and count the hole's own. They're only a rough guide to a shift, since a hole makes its atom's basin swell, and the border between two atoms of one element moves easily. So a species' gain of Bader electrons overstates what the hole draws from the slab, most of all where its atom is bonded to the surface. A bond here is a distance within about 0.4 Å of the sum of two covalent radii.", "scale": "The calculation gives only differences, so each functional is made to match one measured line of each element, which no shift depends on: Al 2p3/2 at 72.7 eV from the Fermi level in aluminium (as given by Preobrajenski et al., 2021); C 1s at 290.84 eV in CH4 gas (as given by Wang and Chong, 2025); Rh 3d5/2 at 307.2 eV from the Fermi level in rhodium (as given by the X-Ray Data Booklet).", "known_errors": "Our lab check was on faces of metals, clean and with atoms or small molecules. r²SCAN missed 19 measured shifts of the substrate's own top atoms by 0.07 eV on average, or 20% of their mean size (RPBE by 0.06 eV and PBEsol by 0.06 eV), and by 0.1 at most, and had the right sign in 15 of the 15 of 0.2 eV or more. It missed 34 binding energies by 0.20 eV on average, or 0.05% (RPBE by 0.26 eV and PBEsol by 0.27 eV), and by 0.7 at most. In a change of those from one species or surface to another it missed by 0.29 eV, or 23% of the changes' mean size. That met our own marks. It had no case like this one, with such a species on this sort of substrate, so these values' errors may be larger. The scale of Al is set in a metallic crystal, and carries over to other materials less well. On such scales r²SCAN's binding energies of gases were off from measurements by -0.1 to +0.1 eV for Sn, -1.2 to -0.3 eV for Ti, -1.1 to -0.3 eV for Cr, +0.3 to +0.4 eV for Fe and +0.2 to +0.9 eV for Co (at most 0.3%), and no other element was tested. A distance between such a line and another element's has that error too, and shifts between like compounds should be surer. On the molecules by which we chose the PAW files, r²SCAN's shifts differed on average from those of all-electron PySCF, whose whole core relaxes, by 0.15 eV for Al (6%; 6 molecules; 0.09 eV in the final-state part alone) and 0.05 eV for C (1%; 10 molecules; 0.03 eV in the final-state part alone). No all-electron calculation has tested the frozen core of Rh. In tests on Al, Cu or Ru, a line moved by 0.02 eV on average and 0.07 at most with the holes twice as far apart, at the same coverage (6 holes, in PBEsol); by 0.01 eV on average and 0.02 at most with a finer k-mesh (6 holes, in PBEsol); by 0.04 eV on average and 0.14 at most with a cutoff of 600 eV and exact projectors (6 holes, in r²SCAN). At the top of a tall species the holes' distance moved one by 0.11 eV. No thicker slab of a metal was tested. No shift of a surface species from a free molecule was checked against measurements, and such a one also has the error of the face's vacuum level. The lines are for this coverage, and include the field of the species in the other cells. In three PBEsol tests outside metals, a quarter of the coverage moved a line by 0.14 to 0.37 eV, or 14 to 27% of the species' change to the vacuum level. A line also depends on its structure: bonds 0.02 Å shorter moved one molecule's Hf 4f by 0.22 eV.", "substrate": {"about": "Its own lines are of a hole in a supercell of 64 atoms of the bulk crystal, at the slab's calculated lattice. The scales' crystals have lattices of their own, so even a pure metal's line can differ a little from the one that sets its scale.", "binding_energy_eV": {"Rh 3d5/2": {"r²SCAN": 307.22, "RPBE": 307.22, "PBEsol": 307.22}}, "clean_face's_work_function_eV": {"r²SCAN": 5.14, "RPBE": 4.97, "PBEsol": 5.29}, "work_function_with_the_species_in_r²SCAN_eV": 4.49}, "lines": [{"line": "Al 2p3/2", "atom": "Al1", "which_is": "Al in AlMe3, bonded to 3 C, and to 3 Rh of the surface", "atoms_like_it_with_itself": 1, "bond_lengths_ang": {"C": [1.95, 2.29, 2.3], "surface Rh": [2.46, 2.47, 2.47]}, "height_over_the_clean_face's_outermost_heavy_atom_ang": 2.0, "binding_energy_eV": {"r²SCAN": 72.75, "RPBE": 72.78, "PBEsol": 72.68}, "shifts": [{"from": "free AlMe3's Al bonded to 3 C", "eV": {"r²SCAN": -1.45, "RPBE": -1.53, "PBEsol": -1.35}, "initial-state_part_in_r²SCAN_eV": 1.58, "final-state_part_in_r²SCAN_eV": -3.03}], "in_r²SCAN": {"bader_charge_without_and_with_the_hole_e": [2.18, 1.61], "species'_gain_of_bader_electrons_with_the_hole": 1.3, "correction_for_the_hole's_images_already_included_eV": -0.01}}, {"line": "C 1s", "atom": "C2", "which_is": "C in AlMe3, bonded to 3 H and Al, and to Rh of the surface", "atoms_like_it_with_itself": 2, "bond_lengths_ang": {"H": [1.09, 1.1, 1.1], "Al": [2.29], "surface Rh": [2.15]}, "height_over_the_clean_face's_outermost_heavy_atom_ang": 2.3, "binding_energy_eV": {"r²SCAN": 283.63, "RPBE": 283.68, "PBEsol": 283.68}, "shifts": [{"from": "free AlMe3's C bonded to 3 H and Al", "eV": {"r²SCAN": -0.68, "RPBE": -0.79, "PBEsol": -0.58}, "initial-state_part_in_r²SCAN_eV": 2.38, "final-state_part_in_r²SCAN_eV": -3.06}], "in_r²SCAN": {"bader_charge_without_and_with_the_hole_e": [-0.44, -1.23], "species'_gain_of_bader_electrons_with_the_hole": 0.68, "correction_for_the_hole's_images_already_included_eV": -0.02}}, {"line": "C 1s", "atom": "C3", "which_is": "C in AlMe3, bonded to 3 H and Al", "atoms_like_it_with_itself": 1, "bond_lengths_ang": {"H": [1.09, 1.09, 1.09], "Al": [1.95]}, "height_over_the_clean_face's_outermost_heavy_atom_ang": 3.7, "binding_energy_eV": {"r²SCAN": 283.25, "RPBE": 283.34, "PBEsol": 283.28}, "shifts": [{"from": "free AlMe3's C bonded to 3 H and Al", "eV": {"r²SCAN": -1.07, "RPBE": -1.13, "PBEsol": -0.98}, "initial-state_part_in_r²SCAN_eV": 0.87, "final-state_part_in_r²SCAN_eV": -1.94}], "in_r²SCAN": {"bader_charge_without_and_with_the_hole_e": [-0.72, -1.36], "species'_gain_of_bader_electrons_with_the_hole": 0.53, "correction_for_the_hole's_images_already_included_eV": -0.17}}, {"line": "Rh 3d5/2", "atom": "Rh4", "which_is": "surface Rh bonded to 9 Rh, and to C and Al of the species", "atoms_like_it_with_itself": 2, "bond_lengths_ang": {"Rh": "2.66 to 2.81", "species C": [2.15], "species Al": [2.47]}, "height_over_the_clean_face's_outermost_heavy_atom_ang": 0.2, "binding_energy_eV": {"r²SCAN": 307.21, "RPBE": 307.16, "PBEsol": 307.12}, "shifts": [{"from": "the substrate's own line", "eV": {"r²SCAN": -0.01, "RPBE": -0.06, "PBEsol": -0.09}, "initial-state_part_in_r²SCAN_eV": -0.3, "final-state_part_in_r²SCAN_eV": 0.29}], "in_r²SCAN": {"bader_charge_without_and_with_the_hole_e": [-0.18, -0.24], "correction_for_the_hole's_images_already_included_eV": 0.0}}, {"line": "Rh 3d5/2", "atom": "Rh5", "which_is": "surface Rh bonded to 9 Rh, and to Al of the species", "atoms_like_it_with_itself": 1, "bond_lengths_ang": {"Rh": "2.62 to 2.80", "species Al": [2.46]}, "height_over_the_clean_face's_outermost_heavy_atom_ang": 0.0, "binding_energy_eV": {"r²SCAN": 306.82, "RPBE": 306.8, "PBEsol": 306.78}, "shifts": [{"from": "the substrate's own line", "eV": {"r²SCAN": -0.4, "RPBE": -0.42, "PBEsol": -0.43}, "initial-state_part_in_r²SCAN_eV": -0.54, "final-state_part_in_r²SCAN_eV": 0.14}], "in_r²SCAN": {"bader_charge_without_and_with_the_hole_e": [-0.41, -0.45], "correction_for_the_hole's_images_already_included_eV": 0.0}}], "agreement_of_the_functionals": {"shifts_whose_sign_they_agree_on": 4, "shifts_whose_sign_they_disagree_on": 0, "other_shifts_within_0.1_eV_of_zero_in_one_or_more": 1, "their_mean_span": "0.13 eV, or 19% of the shifts' mean size"}, "clean_face's_top_atoms'_binding_energies_in_r²SCAN_eV": ["Rh bonded to 9 Rh, 0.0 Å deep: 306.79", "Rh bonded to 12 Rh, 2.2 Å deep: 307.41"], "structure": {"about": "In Å, with z along the outward normal. The atoms with lines are numbered, and the rest of the species and the slab's nearest atoms follow.", "cell_ang": [[10.714, 0.0, 0.0], [-5.357, 9.279, 0.0], [0.0, 0.0, 22.0]], "atoms": ["Al1 0.00 0.00 0.00", "C2 -1.83 -1.35 0.29", "C3 0.02 0.96 1.70", "Rh4 -1.40 -0.97 -1.79", "Rh5 -0.01 1.43 -1.99", "H -1.06 -1.61 1.03", "H -2.40 -2.28 0.21", "H -2.48 -0.59 0.73", "C 1.81 -1.38 0.28", "H 2.36 -2.33 0.21", "H 1.03 -1.63 1.03", "H 2.49 -0.65 0.73", "H 0.90 1.60 1.76", "H -0.86 1.62 1.77", "H 0.01 0.30 2.57", "Rh 1.39 -0.97 -1.79", "Rh 2.68 -3.29 -2.00", "Rh -2.69 -3.28 -2.00", "Rh -1.34 3.70 -2.00", "Rh 1.33 3.70 -1.99", "Rh -1.35 2.14 -4.16", "Rh 0.00 -0.17 -4.10", "Rh 1.34 2.14 -4.16", "Rh -4.05 -0.93 -2.01", "Rh 2.68 1.39 -1.99", "Rh -2.70 1.40 -1.99", "Rh -0.01 -3.29 -2.00", "Rh -2.66 -0.17 -4.13", "Rh -1.33 -2.47 -4.13", "Rh -6.68 -0.93 -2.01"]}, "run_times": ["the ground state of a slab in VASP, in PBEsol and then RPBE and then r²SCAN (77 atoms): 2,901 s on 16 vCPUs (AMD EPYC).", "a core hole of a slab in VASP, in PBEsol and then RPBE and then r²SCAN, 5 runs (77 atoms): 1,745 to 2,814 s each on 16 vCPUs (AMD EPYC)."]}